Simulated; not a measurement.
{"formula": "SrHg2F8", "space_group": "I422", "property": "Bader charges", "method": {"name": "r²SCAN, with Bader's analysis of the density", "program": "our DFT code", "known_error": "In our tests on over 100 crystals, our DFT code's and VASP's mean charges of an element differed by 0.01 e in the median, and by about 0.3 e at most, in perchlorates, where our DFT code's match a calculation with all the electrons."}, "notes": ["A Bader charge is not an oxidation state: in a salt it's usually smaller, and in an alloy it also counts how the atoms share the space.", "Our own script averages the atoms' charges, and gives any maximum of the density on a bond between two like atoms of a non-metal or metalloid to those atoms.", "The values leave out spin–orbit coupling.", "The remaining notes are on the crystal's structure and ground state.", "r²SCAN can choose the wrong magnetic order, or give one to a crystal that really has none."], "values": {"mean_charges_e": {"Sr": 1.75, "Hg": 1.62, "F": -0.62}, "mean_basin_volumes_Å3": {"Sr": 16.6, "Hg": 16.5, "F": 15.7}}, "structure": {"cell": {"a": 5.618, "c": 11.589}, "sites": [["Sr", "2a", 0, 0, 0], ["Hg", "4d", 0, 0.5, 0.25], ["F", "16k", 0.1856, 0.2992, 0.8678]], "relaxed_in": "r²SCAN", "starting_structure": "a calculated one from the Alexandria database"}, "ground_state": {"method": "r²SCAN", "program": "our DFT code", "energy_above_hull_meV_per_atom": 16, "magnetic_order": "antiferromagnetic"}, "notes_on_the_results": {"notes": ["The basins leave out 4% of the cell, where the density is under 0.001 electrons per bohr³.", "The remaining notes are on the crystal's structure and ground state.", "At its size, the gap in r²SCAN is typically 20 to 40% too narrow, by our tests, and can be under half the real one."]}, "run_times": {"this_property": ["Our DFT code, r²SCAN single point with Bader charges (22 atoms, 100 k-points, spin-polarised): 16 s on 16 vCPUs (AMD EPYC)."]}}